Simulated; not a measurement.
{"material": "P6₃mc AlN(10-10) on P6₃/mmc Ru(10-10)", "what": "A dielectric film's permittivity, and the inverse capacitance of its ideal interface, calculated in r²SCAN+rVV10", "check_against_measurements": "The interface capacitance from this method failed its check against measurements, so it is only an ideal, abrupt interface's and shouldn't be taken for a real device's. On six measured capacitors it did worse than guessing, being about 60 m²/F too low for two of amorphous Al₂O₃, for which sapphire stood in, and from 7 too low to 9 too high for the others. The permittivities were far better than guessing, but also missed the bars that were set beforehand: the static one through a few crystals with soft modes, and the electronic one narrowly.", "cell": {"method": "Both lattices are from r²SCAN+rVV10 in VASP, and the electrode is strained to fit the film. This is the pair's smallest fit, whose faces needn't be those that would grow. The learned potential PET-MAD, with D3's dispersion, relaxed 32 placings and chose the endings and how the two lie. r²SCAN+rVV10 in our DFT code then relaxed the stack to 0.01 eV/Å, within any symmetry that it nearly had, and with the electrode's last 3 Å held where that potential left it. The DFT runs have no spin. It wasn't searched for unstable modes, and nothing tests whether the two would react.", "film": {"bulk_lattice_lengths_A": [3.102, 3.102, 4.972], "atoms": 96, "thickness_between_outer_atoms_A": 19.7, "plane_at_the_interface_before_relaxing": "3 Al and 3 N"}, "electrode": {"bulk_lattice_lengths_A": [2.699, 2.699, 4.267], "atoms": 40, "thickness_between_outer_atoms_A": 10.0, "plane_at_the_interface_before_relaxing": "4 Ru", "strain_in_the_plane": "+4.6% and −4.0%"}, "shortest_distance_across": "2.02 Å, from the electrode's Ru to the film's N"}, "definitions": "The permittivity is along the film's normal. For a film of thickness t, 1/C per area is t/(ε ε₀) plus this one interface's inverse capacitance, and a capacitor's other interface adds its own. t counts from where the film would begin if all its atoms had the density of its middle, and each Å by which that plane is moved into the film adds 11.29/ε m²/F. A negative value only means that the film acts thinner than t. The added oxide thickness is the same quantity in Å of SiO₂. The electrode's imperfect screening is included. A small part of that, the Fermi level's rise within its bands, was worked out from its levels outside the program. Here t counts from 0.98 Å above the electrode's highest atom. Our DFT code's own output counts t from the input's dielectric_boundary, midway between the two sides, and lacks that small part, so it prints another value.", "with_relaxed_ions": {"method": "r²SCAN+rVV10, on 5×3 k-points with 0.15 eV of Gaussian smearing. A charged sheet over the film draws in 3×10¹² electrons per cm², and the values come from a straight line through the potential's change in the film. The ions relax in its field, at 0 K, with the film free along its normal and in shear but clamped in its plane. Constant forces cancel those that the first relaxation left.", "program": "Our DFT code (PAW, 500 eV)", "known_error": "The permittivity was a median of 4% from measurements at room temperature, on 39 crystals, but four of the five measured above 30 came out 18 to 110% too high. The inverse capacitance failed its check, and in trials on about 40 stacks a thicker film, a tighter relaxation or an electrode's finer k-mesh moved it by up to 0.8 m²/F, but for one that then fell into another structure.", "errors_from_the_lines_bend_and_any_leak_alone": {"permittivity": 0.07, "inverse_capacitance_m2_per_F": 0.1}, "static_permittivity": 7.88, "inverse_interface_capacitance_m2_per_F": -1.6, "added_oxide_thickness_A": -0.6}, "with_frozen_ions": {"method": "r²SCAN+rVV10, on 5×3 k-points with 0.15 eV of Gaussian smearing. A charged sheet over the film draws in 3×10¹² electrons per cm², and the values come from a straight line through the potential's change in the film. The ions are frozen.", "program": "Our DFT code (PAW, 500 eV)", "known_error": "The permittivity was 5% too high on average, against 36 measured crystals. This inverse capacitance wasn't compared with measurements. A k-mesh twice as fine moved it by up to 0.3 m²/F on ten electrodes. VASP repeated it within 0.5 on five of the six stacks that had a value in both codes.", "errors_from_the_lines_bend_and_any_leak_alone": {"permittivity": 0.02, "inverse_capacitance_m2_per_F": 0.2}, "electronic_permittivity": 4.2, "inverse_interface_capacitance_m2_per_F": -2.1, "added_oxide_thickness_A": -0.7}, "bulk_crystal": {"method": "The dielectric response of the film's bulk crystal in r²SCAN+rVV10, along the film's normal, at 0 K and in a fixed cell", "program": "our DFT code", "known_error": "Against measurements, the electronic value was 5% too high on average (41 crystals). The static one was a median of 5% off (43), but up to 60% too high where a mode is soft, and over three times too high in rutile.", "pressure_at_this_lattice_GPa": 0.3, "static_permittivity": 7.74, "electronic_permittivity": 4.19}, "structure": {"about": "As relaxed above. The first 96 atoms are the film's.", "cell_in_the_plane_A": [[0.0, 4.972], [-9.305, 0.0]], "symbols": "Al N Al N Al N Al N Al N Al N Al N Al N Al N Al N Al N Al N Al N Al N Al N Al N Al N Al N Al N Al N Al N Al N Al N Al N Al N Al N Al N Al N Al N Al N Al N Al N Al N Al N Al N Al N Al N Al N Al N Al N Al N Al N Al N Al N Al N Al N Al N Al N Ru Ru Ru Ru Ru Ru Ru Ru Ru Ru Ru Ru Ru Ru Ru Ru Ru Ru Ru Ru Ru Ru Ru Ru Ru Ru Ru Ru Ru Ru Ru Ru Ru Ru Ru Ru Ru Ru Ru Ru", "positions_A": "-4.66 4.82 37.33; -4.66 3.07 37.53; -6.21 2.49 36.77; -6.21 0.59 36.69; -3.11 4.93 34.85; -3.11 3.05 34.89; -4.66 2.47 34.01; -4.66 0.57 33.99; -4.66 4.94 32.20; -4.66 3.05 32.20; -6.22 2.46 31.31; -6.22 0.56 31.31; -3.11 4.95 29.51; -3.11 3.05 29.52; -4.67 2.46 28.62; -4.67 0.56 28.62; -4.67 4.95 26.82; -4.67 3.05 26.83; -6.22 2.46 25.93; -6.22 0.56 25.93; -3.11 4.95 24.14; -3.11 3.05 24.15; -4.66 2.46 23.26; -4.66 0.57 23.26; -4.66 4.95 21.47; -4.66 3.05 21.48; -6.20 2.47 20.60; -6.21 0.58 20.58; -3.12 4.92 18.77; -3.14 3.03 18.78; -4.69 2.51 17.82; -4.66 0.62 17.97; -1.56 4.82 37.33; -1.56 3.07 37.53; -3.11 2.49 36.77; -3.11 0.59 36.69; -0.01 4.93 34.85; -0.01 3.05 34.89; -1.56 2.47 34.01; -1.56 0.57 33.99; -1.56 4.94 32.20; -1.56 3.05 32.20; -3.11 2.46 31.31; -3.11 0.56 31.31; -0.01 4.95 29.52; -0.01 3.05 29.52; -1.56 2.46 28.62; -1.56 0.56 28.62; -1.56 4.95 26.83; -1.56 3.05 26.83; -3.11 2.46 25.93; -3.11 0.56 25.93; -0.01 4.95 24.14; -0.02 3.05 24.14; -1.56 2.46 23.24; -1.56 0.56 23.23; -1.56 4.94 21.43; -1.57 3.04 21.44; -3.13 2.45 20.56; -3.12 0.55 20.57; -0.02 0.00 18.64; -0.05 3.07 18.73; -1.63 2.39 17.83; -1.62 0.50 17.83; -7.77 4.82 37.33; -7.77 3.07 37.53; -0.01 2.49 36.77; -0.01 0.59 36.69; -6.21 4.93 34.85; -6.21 3.05 34.89; -7.77 2.47 34.01; -7.77 0.57 33.99; -7.77 4.94 32.20; -7.77 3.05 32.21; -9.32 2.46 31.31; -9.32 0.56 31.31; -6.22 4.95 29.51; -6.22 3.05 29.52; -7.77 2.46 28.62; -7.77 0.56 28.62; -7.77 4.95 26.83; -7.77 3.05 26.83; -9.32 2.46 25.93; -9.32 0.56 25.93; -6.22 4.95 24.14; -6.22 3.05 24.14; -7.77 2.46 23.24; -7.77 0.57 23.23; -7.78 -0.01 21.43; -7.78 3.06 21.44; -0.03 2.46 20.55; -0.02 0.56 20.50; -6.22 0.02 18.78; -6.18 3.12 18.83; -7.73 2.53 18.03; -7.72 0.67 17.90; -2.29 1.65 6.00; -2.29 4.14 6.67; -1.13 1.03 8.18; -1.13 3.51 8.97; -2.29 1.66 10.53; -2.30 4.14 11.31; -1.15 1.03 12.88; -1.13 3.54 13.65; -2.31 1.76 15.14; -2.14 4.30 15.99; -4.62 2.89 6.00; -4.62 0.41 6.67; -3.45 2.27 8.18; -3.46 4.76 8.97; -4.62 2.89 10.53; -4.62 0.40 11.33; -3.47 2.26 12.87; -3.43 4.79 13.70; -4.58 2.89 15.19; -4.72 0.27 15.98; -6.95 4.14 6.00; -6.95 1.65 6.67; -5.78 3.52 8.18; -5.79 1.03 8.97; -6.94 4.13 10.54; -6.95 1.64 11.31; -5.80 3.51 12.88; -5.76 1.04 13.69; -6.92 4.06 15.16; -7.08 1.51 15.90; -9.27 0.41 6.00; -9.27 2.90 6.67; -8.10 4.76 8.18; -8.11 2.27 8.97; -9.27 0.41 10.53; -9.28 2.89 11.30; -8.12 4.74 12.88; -8.09 2.27 13.64; -9.27 0.42 15.14; -9.26 2.93 15.84"}, "run_times": ["structure search with the learned potential PET-MAD and D3 (136 atoms): 247 s on 16 vCPUs (AMD EPYC).", "r²SCAN+rVV10 relaxation of the stack in our DFT code (136 atoms): 375 s on 16 vCPUs (AMD EPYC).", "r²SCAN+rVV10 gating of the stack with frozen ions in our DFT code (136 atoms): 634 s on 16 vCPUs (AMD EPYC).", "r²SCAN+rVV10 gating of the stack with relaxed ions in our DFT code (136 atoms): 2,030 s on 32 vCPUs (AMD EPYC).", "r²SCAN+rVV10 dielectric response of the bulk crystal in our DFT code (4 atoms): 18 s on 16 vCPUs (AMD EPYC)."]}